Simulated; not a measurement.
{"formula": "Nb3SeCl7", "space_group": "P3m1", "property": "effective masses", "method": {"name": "r²SCAN+rVV10 without spin–orbit coupling or phonons, as the bare bands' conductivity masses, averaged over each edge's carriers at 300 K", "program": "The DFT code and BoltzTraP2 26.3.1"}, "notes": ["A carrier's mass is the harmonic mean over directions.", "The distance to the next band is the least at one k-point, among the states within 0.1 eV of the edge."], "caution": "Some of these results are doubtful; see the notes after them.", "structure": {"cell": {"a": 6.828, "c": 6.239}, "sites": [["Nb", "3d", 0.1394, 0.8606, 0], ["Se", "1a", 0, 0, 0.3031], ["Cl", "1b", "1/3", "2/3", 0.7809], ["Cl", "3d", 0.5002, 0.4998, 0.2138], ["Cl", "3d", 0.8317, 0.1683, 0.7497]], "relaxed_in": "r²SCAN+rVV10", "starting_structure": "a calculated one, made by putting other elements into a structure from the Materials Project or the Crystallography Open Database and relaxing it with the learned potential PET-OMat"}, "values": {"electron_mass_mₑ": 3.3, "electron_masses_by_direction_mₑ": {"in the ab plane": 6.4, "along c": 1.7}, "electron_density_of_states_mass_mₑ": 5.6, "effective_density_of_conduction_states_at_300_K_per_cm3": 3.3e+20, "conduction_bottom_at": "M", "distance_to_the_next_conduction_band_eV": 0.67, "hole_mass_mₑ": 8.3, "hole_masses_by_direction_mₑ": {"in the ab plane": 7.8, "along c": 9.7}, "hole_density_of_states_mass_mₑ": 10, "effective_density_of_valence_states_at_300_K_per_cm3": 8.3e+20, "valence_top_at": "M", "distance_to_the_next_valence_band_eV": 0.02}, "ground_state": {"method": "r²SCAN+rVV10", "program": "dft", "energy_above_hull_meV_per_atom": 0, "magnetic_order": "none"}, "notes_on_the_results": {"notes": ["The gap of these bands, 0.97 eV, is well under HSE06's with spin–orbit coupling, 1.66, so their edges may be other states than the real ones, or have other shapes.", "The remaining notes are on the crystal's structure and ground state.", "At its size, the gap in r²SCAN+rVV10 is typically 20 to 40% too narrow, by our tests, and can be under half the real one."], "on_the_method": {"known_error": "We have no test on bands as narrow as its electrons' and holes', whose masses depend strongly on the functional, and whose real carriers often hop as small polarons."}}, "run_times": {"this_property": ["r²SCAN+rVV10 single point with band energies (11 atoms, 5×5×5 k-mesh, bands at 31 k-points): 13 s on 4 vCPUs (AMD EPYC).", "r²SCAN+rVV10 single point with band energies, 3 runs (11 atoms, 5×5×5 k-mesh): from 11 s to 17 s (both of those: bands at 320 k-points) on 16 vCPUs, summing to 42 s.", "BoltzTraP2, band interpolation and Boltzmann transport (11 atoms, 3 bands, 118 irreducible k-points): 3 s on 4 vCPUs (Intel Xeon).", "Together these used 12 vCPU-minutes."]}}